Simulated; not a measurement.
{"material": "amorphous Ga₀.₆Al₀.₄O₁.₅ on monolayer MoS₂", "family": "amorphous insulators on monolayer channels", "design": {"channel": "MoS2", "host": "Ga", "guest": "Al", "share": 0.4, "nitrogen": 0}, "what": "one periodic stack of amorphous Ga₀.₆Al₀.₄O₁.₅ and monolayer MoS₂, with two interfaces", "formula": "Al22Ga32Mo12H8O85S24", "method": "A stack is periodic, with one perfect trigonal prismatic sheet of 12 formula units between the two faces of a film of the insulator. The film was melted and quenched alone by the learned potential PET-MAD, with every mass set to 25 u, and four hydrogens on each face, which extra anions balance (two H₂O in an oxide). Restraints kept it within 21 Å, the anions apart, and each hydrogen on an anion near its face. That potential, with D3's dispersion, laid the sheet on the film and set the stack's height. Then r²SCAN+rVV10 relaxed its atoms for up to about eight steps at Γ, and r²SCAN at one other k-point lined up the sheet and the film's middle by the potentials at their atoms. The insulator's edges are medians over 6 cells of the glass alone, which PET-MAD quenched and r²SCAN relaxed. They are from PBE0 with 1/ε∞ of exact exchange, in one snapshot of PET-MAD's zero-point and 300 K vibrations. The sheet is cut from the 2H crystal, as r²SCAN+rVV10 relaxes that. Its edges are the free sheet's in HSE06, each moved as spin–orbit coupling moves r²SCAN's. The code is our DFT code, but for the crystal, the spin–orbit shifts and the glass's ε∞, which are VASP's.", "check_against_measurements": {"summary": "This method failed its check, against 20 barriers for holes by photoemission on MoS₂ and WS₂ of one or more layers. A change of insulator was 1.31 eV off (root mean square), where 0.5 was allowed and predicting no change gives 1.28. The values were 1.0 eV off, and the worst, one each of TiO₂ and ZnO, 2.5 eV. Three changes of channel on silica were 0.95 eV off, against 0.57. Six conduction edges by internal photoemission were from 0.4 eV too low to 1.4 eV too high. These figures are from before hydrogen was tethered to the anions in the melt. The channel's gap, which the barrier for electrons subtracts, is unchecked, as are the density, the permittivity and the bonds.", "properties": {}}, "caveats": ["The barriers rest on the dipoles of the film's faces, which the potential and the assumed amount of hydrogen set, and the standard errors leave that out. The potential feels no long-range field, and nothing keeps a film unpolarised. So a stack's barriers are for the film's middle, between faces whose own can differ by 2 eV. An insulator that is grown on a sheet may meet it quite differently, and its screening of the sheet's gap isn't included.", "A stack has a gap if r²SCAN gives it over 0.3 eV at its one k-point. The others are averaged in, and the mean is unsound if they are the majority.", "By our own rule, a cell is partly crystallised if its cations' strongest Bragg peak is over half a perfect crystal's. Glassy ones have 0.15 to 0.4 of it, and some lie between.", "The hybrid's gaps of these glasses can miss those of real films by about 2 eV either way. Silica's is 9.9 eV against a measured 8.9 (Afanas'ev and Stesmans, 2000).", "The quick quench leaves defects in some films, such as molecules of water, or silicon with under four anions."], "this_stack": {"electron_barrier_ev": 0.718, "hole_barrier_ev": 2.577, "r2scan_gap_at_one_k_point_ev": 2.124}, "mean_of_all_stacks": {"electron_barrier_ev": 0.703, "hole_barrier_ev": 2.592, "percent_with_a_gap": 100.0}, "partly_crystallised": false, "strongest_bragg_peak_of_the_cations": 0.229, "closest_pair_across_without_hydrogen": {"atoms": "S–O", "angstrom": 2.9}, "hydrogens_on_no_anion": 0, "oxygens_with_two_or_more_hydrogens": 0, "quench_ps": 15.3, "structure_from_learned_potential": {"lattice_angstrom": [[11.0, 0.0, 0.0], [-5.5, 9.526, 0.0], [0.0, 0.0, 25.536]], "sites_fractional": [["Mo", 0.1575, 0.6466, 0.0641], ["S", 0.8249, 0.3134, 0.0025], ["S", 0.8256, 0.3124, 0.1235], ["Mo", 0.3241, 0.9794, 0.0637], ["S", 0.9916, 0.647, 0.0031], ["S", 0.9905, 0.6464, 0.125], ["Mo", 0.1589, 0.1457, 0.0633], ["S", 0.8254, 0.8129, 0.0027], ["S", 0.824, 0.8129, 0.1241], ["Mo", 0.3239, 0.4788, 0.0628], ["S", 0.9918, 0.1459, 0.0026], ["S", 0.9917, 0.1452, 0.1236], ["Mo", 0.491, 0.8124, 0.0634], ["S", 0.1563, 0.4801, 0.0033], ["S", 0.1582, 0.4795, 0.1245], ["Mo", 0.4909, 0.3126, 0.0633], ["S", 0.1579, 0.9788, 0.0028], ["S", 0.1586, 0.9801, 0.1247], ["Mo", 0.6572, 0.6458, 0.0632], ["S", 0.3244, 0.3126, 0.0021], ["S", 0.3248, 0.3133, 0.1242], ["Mo", 0.824, 0.9789, 0.0632], ["S", 0.4911, 0.6463, 0.0023], ["S", 0.4893, 0.6442, 0.1233], ["Mo", 0.6576, 0.1458, 0.0632], ["S", 0.3238, 0.8125, 0.0029], ["S", 0.3255, 0.8138, 0.1246], ["Mo", 0.8246, 0.48, 0.0637], ["S", 0.4903, 0.1455, 0.0026], ["S", 0.4916, 0.1466, 0.1243], ["Mo", 0.9919, 0.8133, 0.0639], ["S", 0.6579, 0.4794, 0.0026], ["S", 0.6571, 0.4797, 0.1243], ["Mo", 0.9917, 0.3126, 0.0633], ["S", 0.6577, 0.9792, 0.0023], ["S", 0.658, 0.9803, 0.1241], ["O", 0.5207, 0.4502, 0.2638], ["O", 0.5185, 0.8301, 0.4167], ["Al", 0.2565, 0.4375, 0.8475], ["O", 0.0252, 0.4731, 0.6254], ["Al", 0.758, 0.5314, 0.5611], ["O", 0.6571, 0.1908, 0.8038], ["Al", 0.0074, 0.6413, 0.7519], ["Al", 0.5929, 0.8074, 0.2886], ["O", 0.734, 0.1488, 0.296], ["O", 0.4844, 0.6511, 0.3261], ["O", 0.9341, 0.7513, 0.4802], ["O", 0.5199, 0.4215, 0.4194], ["Al", 0.2904, 0.693, 0.7593], ["O", 0.4213, 0.7831, 0.551], ["Ga", 0.0817, 0.8775, 0.6683], ["O", 0.8848, 0.1338, 0.6383], ["O", 0.1908, 0.2096, 0.5515], ["Ga", 0.1484, 0.2626, 0.2947], ["Ga", 0.8474, 0.31, 0.2544], ["Ga", 0.2903, 0.4024, 0.5636], ["O", 0.6996, 0.1504, 0.5647], ["O", 0.4496, 0.2499, 0.5584], ["O", 0.316, 0.5544, 0.4129], ["O", 0.2927, 0.5318, 0.9047], ["Ga", 0.8845, 0.856, 0.7588], ["O", 0.2101, 0.8977, 0.2986], ["O", 0.4696, 0.1524, 0.2732], ["Ga", 0.5955, 0.5906, 0.4635], ["Ga", 0.2179, 0.9491, 0.7778], ["Al", 0.5797, 0.8028, 0.7468], ["Ga", 0.1513, 0.0341, 0.4533], ["O", 0.2549, 0.4512, 0.2688], ["O", 0.5653, 0.715, 0.5002], ["O", 0.128, 0.2459, 0.4461], ["Ga", 0.4066, 0.052, 0.4361], ["O", 0.7918, 0.082, 0.3948], ["Ga", 0.5433, 0.0645, 0.3153], ["O", 0.5741, 0.7784, 0.2225], ["O", 0.4554, 0.8352, 0.7841], ["O", 0.149, 0.7034, 0.5823], ["Al", 0.5329, 0.7206, 0.5668], ["Ga", 0.0261, 0.3205, 0.6511], ["O", 0.3022, 0.3426, 0.3477], ["O", 0.9064, 0.0254, 0.7818], ["O", 0.9841, 0.9697, 0.42], ["O", 0.7082, 0.3915, 0.3329], ["O", 0.6744, 0.9812, 0.4897], ["Al", 0.9592, 0.8706, 0.5441], ["O", 0.125, 0.3951, 0.5409], ["Ga", 0.3005, 0.8543, 0.5514], ["O", 0.9845, 0.9002, 0.6163], ["Ga", 0.8974, 0.5031, 0.3566], ["Al", 0.2705, 0.1091, 0.5719], ["O", 0.8038, 0.7067, 0.5691], ["Ga", 0.7871, 0.7792, 0.6357], ["Al", 0.9035, 0.7883, 0.4149], ["O", 0.1875, 0.0598, 0.8286], ["O", 0.3762, 0.0155, 0.5899], ["O", 0.2482, 0.1034, 0.6463], ["O", 0.1399, 0.5898, 0.7168], ["O", 0.3401, 0.1729, 0.4586], ["Ga", 0.0633, 0.5208, 0.552], ["Al", 0.4951, 0.8386, 0.4854], ["Al", 0.4143, 0.4796, 0.3031], ["O", 0.6849, 0.439, 0.7407], ["O", 0.436, 0.6762, 0.7088], ["O", 0.8865, 0.6957, 0.7807], ["O", 0.5196, 0.135, 0.3783], ["O", 0.2036, 0.3474, 0.641], ["O", 0.6611, 0.7175, 0.7782], ["O", 0.2425, 0.5386, 0.7962], ["O", 0.0015, 0.1991, 0.3383], ["O", 0.8114, 0.8837, 0.6973], ["Al", 0.0488, 0.2144, 0.5133], ["O", 0.3879, 0.4264, 0.4953], ["Ga", 0.3754, 0.0362, 0.6685], ["Ga", 0.6156, 0.4025, 0.6739], ["O", 0.1734, 0.765, 0.7847], ["Ga", 0.315, 0.3812, 0.4217], ["O", 0.4376, 0.3794, 0.6819], ["Al", 0.7397, 0.3651, 0.7921], ["O", 0.9113, 0.2452, 0.4808], ["O", 0.5521, 0.1917, 0.6643], ["O", 0.2368, 0.8468, 0.6704], ["O", 0.1107, 0.6049, 0.477], ["O", 0.1473, 0.9658, 0.5265], ["Al", 0.8259, 0.0725, 0.3266], ["Al", 0.7022, 0.5833, 0.7802], ["O", 0.7615, 0.901, 0.3122], ["O", 0.3857, 0.9186, 0.4841], ["O", 0.2318, 0.7061, 0.3713], ["O", 0.221, 0.9426, 0.4091], ["O", 0.9218, 0.026, 0.535], ["O", 0.7308, 0.3525, 0.2216], ["O", 0.9776, 0.6771, 0.6836], ["Al", 0.1622, 0.8192, 0.3585], ["O", 0.8855, 0.4939, 0.536], ["O", 0.0837, 0.2965, 0.8295], ["O", 0.0123, 0.4264, 0.3893], ["Ga", 0.6256, 0.3326, 0.3998], ["O", 0.9644, 0.273, 0.7214], ["O", 0.9763, 0.707, 0.3713], ["Ga", 0.7161, 0.9093, 0.4263], ["Ga", 0.0562, 0.4031, 0.7739], ["Al", 0.4056, 0.7255, 0.3669], ["O", 0.0773, 0.9392, 0.735], ["O", 0.9845, 0.2652, 0.238], ["Ga", 0.7841, 0.0341, 0.5786], ["O", 0.9267, 0.4677, 0.7853], ["O", 0.6607, 0.6109, 0.6685], ["Al", 0.1633, 0.564, 0.4182], ["Ga", 0.9323, 0.5836, 0.4728], ["O", 0.3654, 0.3601, 0.8519], ["Ga", 0.4696, 0.5582, 0.6693], ["Al", 0.4815, 0.3235, 0.4942], ["O", 0.9695, 0.4842, 0.2909], ["O", 0.6753, 0.8499, 0.6027], ["Ga", 0.0914, 0.1507, 0.7956], ["Al", 0.1123, 0.6496, 0.6532], ["Ga", 0.8471, 0.0727, 0.7113], ["O", 0.2028, 0.2373, 0.7422], ["Ga", 0.9737, 0.2427, 0.4095], ["O", 0.6456, 0.4875, 0.5075], ["Ga", 0.2772, 0.0699, 0.276], ["O", 0.6948, 0.4079, 0.6107], ["O", 0.6788, 0.4653, 0.8351], ["O", 0.3903, 0.0449, 0.7456], ["O", 0.4879, 0.8776, 0.3158], ["Al", 0.259, 0.2516, 0.6802], ["Ga", 0.5457, 0.0331, 0.7693], ["O", 0.1834, 0.1501, 0.2541], ["Ga", 0.7228, 0.1715, 0.4916], ["O", 0.4377, 0.5578, 0.5972], ["O", 0.6574, 0.9865, 0.7274], ["O", 0.5972, 0.2287, 0.4691], ["O", 0.7238, 0.742, 0.4183], ["Ga", 0.6068, 0.3519, 0.2679], ["Ga", 0.5799, 0.209, 0.5921], ["O", 0.8083, 0.4758, 0.4223], ["H", 0.6479, 0.7691, 0.2065], ["H", 0.9718, 0.2142, 0.2057], ["H", 0.2483, 0.4586, 0.2315], ["H", 0.0626, 0.4968, 0.2954], ["H", 0.396, 0.3734, 0.888], ["H", 0.2776, 0.6103, 0.9054], ["H", 0.2726, 0.1428, 0.841], ["H", 0.5811, 0.4087, 0.8457]]}, "structure_after_r2scan": {"lattice_angstrom": [[11.0, 0.0, 0.0], [-5.5, 9.526, 0.0], [0.0, 0.0, 25.536]], "sites_fractional": [["Mo", 0.1263, 0.5798, 0.0627], ["S", 0.7937, 0.2467, 0.0015], ["S", 0.7929, 0.246, 0.1237], ["Mo", 0.2931, 0.9132, 0.063], ["S", 0.9597, 0.5802, 0.0017], ["S", 0.9594, 0.579, 0.1242], ["Mo", 0.1266, 0.0797, 0.0629], ["S", 0.7936, 0.7468, 0.0018], ["S", 0.792, 0.7458, 0.1242], ["Mo", 0.2931, 0.4128, 0.062], ["S", 0.9597, 0.0796, 0.0019], ["S", 0.9598, 0.0793, 0.1243], ["Mo", 0.46, 0.7463, 0.0625], ["S", 0.1242, 0.4114, 0.002], ["S", 0.128, 0.414, 0.1236], ["Mo", 0.4597, 0.2466, 0.0623], ["S", 0.1261, 0.9126, 0.002], ["S", 0.1269, 0.9135, 0.1244], ["Mo", 0.626, 0.5794, 0.0625], ["S", 0.2926, 0.2457, 0.001], ["S", 0.2939, 0.2472, 0.1236], ["Mo", 0.7926, 0.9131, 0.0629], ["S", 0.4605, 0.5797, 0.0012], ["S", 0.4584, 0.5784, 0.1232], ["Mo", 0.6264, 0.0797, 0.0624], ["S", 0.2929, 0.747, 0.0018], ["S", 0.2937, 0.7463, 0.124], ["Mo", 0.7931, 0.4131, 0.0628], ["S", 0.4593, 0.0792, 0.0014], ["S", 0.4602, 0.0806, 0.1239], ["Mo", 0.9598, 0.7463, 0.0632], ["S", 0.6267, 0.4132, 0.0012], ["S", 0.6258, 0.4129, 0.1234], ["Mo", 0.9596, 0.246, 0.0631], ["S", 0.6268, 0.9131, 0.0013], ["S", 0.6259, 0.9138, 0.1236], ["O", 0.5329, 0.4664, 0.2645], ["O", 0.5269, 0.8499, 0.4175], ["Al", 0.2496, 0.4552, 0.8505], ["O", 0.0344, 0.4909, 0.6252], ["Al", 0.7673, 0.5487, 0.561], ["O", 0.665, 0.2085, 0.8034], ["Al", 0.0139, 0.6602, 0.7516], ["Al", 0.6, 0.8154, 0.2874], ["O", 0.7453, 0.1654, 0.2966], ["O", 0.4989, 0.6662, 0.3299], ["O", 0.9458, 0.7689, 0.4801], ["O", 0.5297, 0.4378, 0.4196], ["Al", 0.2957, 0.711, 0.7603], ["O", 0.4271, 0.7997, 0.5513], ["Ga", 0.0908, 0.8969, 0.6682], ["O", 0.8916, 0.1491, 0.6364], ["O", 0.199, 0.2252, 0.5508], ["Ga", 0.1584, 0.28, 0.2942], ["Ga", 0.8598, 0.3245, 0.2544], ["Ga", 0.2979, 0.418, 0.5633], ["O", 0.7081, 0.1697, 0.5651], ["O", 0.4581, 0.268, 0.5585], ["O", 0.3265, 0.571, 0.4137], ["O", 0.2727, 0.5496, 0.9068], ["Ga", 0.8929, 0.8754, 0.7581], ["O", 0.2278, 0.9174, 0.2991], ["O", 0.4828, 0.1696, 0.2728], ["Ga", 0.6031, 0.6073, 0.4638], ["Ga", 0.225, 0.9685, 0.7785], ["Al", 0.5841, 0.8193, 0.7475], ["Ga", 0.1632, 0.0464, 0.4536], ["O", 0.2678, 0.4696, 0.2697], ["O", 0.5723, 0.7324, 0.5002], ["O", 0.1366, 0.2639, 0.4457], ["Ga", 0.4196, 0.0715, 0.4357], ["O", 0.8018, 0.0918, 0.3939], ["Ga", 0.554, 0.0789, 0.3148], ["O", 0.555, 0.7484, 0.2251], ["O", 0.4611, 0.8533, 0.7843], ["O", 0.1561, 0.721, 0.5822], ["Al", 0.5388, 0.737, 0.5669], ["Ga", 0.0322, 0.3355, 0.6496], ["O", 0.3118, 0.3582, 0.3478], ["O", 0.9134, 0.0438, 0.7808], ["O", 0.9981, 0.987, 0.4198], ["O", 0.7195, 0.4098, 0.3326], ["O", 0.6818, 0.9994, 0.4914], ["Al", 0.9696, 0.8877, 0.544], ["O", 0.1318, 0.4102, 0.5408], ["Ga", 0.307, 0.8733, 0.5514], ["O", 0.9948, 0.9193, 0.6158], ["Ga", 0.9083, 0.5198, 0.3562], ["Al", 0.2797, 0.1268, 0.5724], ["O", 0.8152, 0.7244, 0.5689], ["Ga", 0.7962, 0.7972, 0.635], ["Al", 0.914, 0.8055, 0.4148], ["O", 0.1929, 0.0799, 0.8283], ["O", 0.3866, 0.0341, 0.5907], ["O", 0.2571, 0.122, 0.6467], ["O", 0.147, 0.6072, 0.7168], ["O", 0.3493, 0.1896, 0.4585], ["Ga", 0.072, 0.5377, 0.552], ["Al", 0.5014, 0.8566, 0.4861], ["Al", 0.4267, 0.4967, 0.3041], ["O", 0.6906, 0.4581, 0.7416], ["O", 0.442, 0.6931, 0.709], ["O", 0.894, 0.7152, 0.78], ["O", 0.5324, 0.1522, 0.3778], ["O", 0.2105, 0.3636, 0.6401], ["O", 0.6681, 0.736, 0.7781], ["O", 0.2474, 0.5567, 0.7968], ["O", 0.0108, 0.2147, 0.3379], ["O", 0.8236, 0.9031, 0.696], ["Al", 0.0573, 0.2301, 0.5124], ["O", 0.3964, 0.4429, 0.4951], ["Ga", 0.3836, 0.0542, 0.6688], ["Ga", 0.6239, 0.4222, 0.6743], ["O", 0.1795, 0.7838, 0.7844], ["Ga", 0.3232, 0.3965, 0.4217], ["O", 0.4448, 0.3972, 0.6822], ["Al", 0.7473, 0.3831, 0.792], ["O", 0.9179, 0.2588, 0.4802], ["O", 0.5603, 0.2105, 0.665], ["O", 0.2448, 0.8645, 0.6702], ["O", 0.1204, 0.6216, 0.4771], ["O", 0.1591, 0.9806, 0.5273], ["Al", 0.8356, 0.085, 0.3254], ["Al", 0.7101, 0.6027, 0.7815], ["O", 0.7721, 0.9173, 0.3058], ["O", 0.3961, 0.94, 0.485], ["O", 0.2423, 0.7212, 0.3712], ["O", 0.2342, 0.9582, 0.4091], ["O", 0.9308, 0.0409, 0.5336], ["O", 0.7456, 0.3699, 0.2215], ["O", 0.9854, 0.6957, 0.6833], ["Al", 0.1744, 0.8355, 0.3584], ["O", 0.8932, 0.5089, 0.5356], ["O", 0.0818, 0.314, 0.8283], ["O", 0.0215, 0.442, 0.3897], ["Ga", 0.636, 0.351, 0.3991], ["O", 0.9686, 0.2902, 0.7195], ["O", 0.9879, 0.7248, 0.3711], ["Ga", 0.7233, 0.925, 0.4289], ["Ga", 0.0633, 0.4224, 0.7714], ["Al", 0.4169, 0.7417, 0.3675], ["O", 0.0864, 0.9584, 0.7349], ["O", 0.9944, 0.2765, 0.2377], ["Ga", 0.7912, 0.0495, 0.5766], ["O", 0.9332, 0.4862, 0.7837], ["O", 0.6679, 0.629, 0.6677], ["Al", 0.1732, 0.5795, 0.4183], ["Ga", 0.9415, 0.5998, 0.4726], ["O", 0.3542, 0.3743, 0.8574], ["Ga", 0.4771, 0.5762, 0.6694], ["Al", 0.4907, 0.3406, 0.494], ["O", 0.9814, 0.4987, 0.291], ["O", 0.6831, 0.8667, 0.6019], ["Ga", 0.0969, 0.1712, 0.7958], ["Al", 0.1197, 0.6672, 0.6531], ["Ga", 0.8538, 0.0895, 0.71], ["O", 0.2064, 0.2579, 0.7418], ["Ga", 0.9821, 0.2573, 0.4089], ["O", 0.6543, 0.5051, 0.5078], ["Ga", 0.2909, 0.0888, 0.2765], ["O", 0.7031, 0.4262, 0.611], ["O", 0.6959, 0.488, 0.8362], ["O", 0.397, 0.0622, 0.7458], ["O", 0.4995, 0.8914, 0.315], ["Al", 0.266, 0.2699, 0.6804], ["Ga", 0.5534, 0.051, 0.7688], ["O", 0.1936, 0.1652, 0.255], ["Ga", 0.7314, 0.1916, 0.4923], ["O", 0.4443, 0.5744, 0.5972], ["O", 0.6641, 0.0024, 0.7271], ["O", 0.6064, 0.2477, 0.469], ["O", 0.7344, 0.7603, 0.4193], ["Ga", 0.6202, 0.3689, 0.2671], ["Ga", 0.5881, 0.2273, 0.5927], ["O", 0.8186, 0.4926, 0.4219], ["H", 0.6006, 0.6994, 0.2122], ["H", 0.9775, 0.2194, 0.2068], ["H", 0.2668, 0.4854, 0.2326], ["H", 0.0762, 0.5157, 0.2948], ["H", 0.3821, 0.3829, 0.8937], ["H", 0.2545, 0.6262, 0.9064], ["H", 0.2748, 0.1611, 0.8437], ["H", 0.6106, 0.4391, 0.8563]]}, "definitions": "The barrier for holes is the channel's valence edge less the insulator's, and that for electrons is the insulator's conduction edge less the channel's. By our own rule, the glass's valence edge passes over one filled level for every 20 anions, which in oxides usually puts it 0.2 to 0.7 eV under the highest, and with nitrogen can put it further. Its conduction edge passes over up to as many empty levels that are spread over fewer than ten atoms.", "run_times": ["r²SCAN and HSE06 on the channel in our DFT code, 2 runs (3 to 12 atoms): 8 to 30 s each on 16 vCPUs (AMD EPYC, Intel Xeon).", "melt, quench and vibrations of the glass with PET-MAD, 6 runs (125 atoms): 1,431 to 3,516 s each on 4 vCPUs (AMD EPYC, Intel Xeon).", "r²SCAN relaxation of the glass in our DFT code, 6 runs (125 atoms): 185 to 654 s each on 16 vCPUs (AMD EPYC, Intel Xeon).", "levels of the glass in our DFT code, once with HSE06 and twice with dielectric-dependent PBE0, 6 runs (125 atoms): 289 to 630 s each on 16 vCPUs (AMD EPYC, Intel Xeon).", "melt and quench of the film with PET-MAD, 16 runs (147 atoms): 2,215 to 3,009 s each on 4 vCPUs (AMD EPYC).", "relaxation of the sheet on the film with PET-MAD and D3, 16 runs (183 atoms): 546 to 911 s each on 4 vCPUs (AMD EPYC).", "r²SCAN+rVV10 relaxation of the stack in our DFT code, 16 runs (183 atoms): 69 to 355 s each on 16 vCPUs (AMD EPYC, Intel Xeon)."]}